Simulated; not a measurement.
{"formula": "Al2GeO5", "space_group": "P-1", "property": "point defect", "of": {"defect": "Ge on Al's site", "site": ["Al", "2i", 0.0446, 0.3177, 0.2971]}, "method": {"name": "DD-RSH-CAM supercell at one k-point, with the atoms held where r²SCAN left them after a search in PBEsol, and corrected for its size", "program": "VASP 6.6.1, with our DFT code for the band gap and the permittivities, and pydefect 0.10.1 for the correction"}, "notes": ["VASP then ran DD-RSH-CAM on four of the defect's structures and on the perfect cell, with the atoms held. Those are the states that were stable in r²SCAN or might become so, and the hybrid hasn't tested any other charge. The valence-band top is the perfect cell's highest level, moved by r²SCAN's step from its k-point to the true top, and the gap of 8.1 eV is DD-RSH-CAM's by our DFT code. DD-RSH-CAM's share of exact exchange falls from 100% at short range to 32% at long range, which is the inverse of the crystal's electronic permittivity, and is half way between at 0.3 Å.", "Only the nearest neighbours are listed, so longer bonds may be left out.", "In our tests on nine oxides of Zn, Cd or main-group metals, DD-RSH-CAM's gap was always wider than the measured one, by 0.7 eV on average. So this gap may be too wide, and levels may lie nearer one edge or both than is given.", "The remaining notes are on the crystal's structure and ground state.", "The gap in r²SCAN is typically 20 to 30% too narrow, by our tests."], "caution": "Some of these results are doubtful; see the notes after them.", "structure": {"cell": {"a": 5.641, "b": 7.262, "c": 8.03, "alpha": 73.91, "beta": 89.86, "gamma": 78.86}, "sites": [["Al", "2i", 0.0446, 0.3177, 0.2971], ["Al", "2i", 0.1409, 0.9025, 0.3898], ["Al", "2i", 0.3392, 0.1078, 0.0885], ["Al", "2i", 0.4484, 0.7083, 0.6974], ["Ge", "2i", 0.2059, 0.7015, 0.066], ["Ge", "2i", 0.309, 0.2944, 0.6679], ["O", "2i", 0.048, 0.2918, 0.0597], ["O", "2i", 0.0583, 0.2833, 0.5475], ["O", "2i", 0.1367, 0.8826, 0.631], ["O", "2i", 0.1639, 0.8989, 0.159], ["O", "2i", 0.2519, 0.5117, 0.7326], ["O", "2i", 0.258, 0.4882, 0.2438], ["O", "2i", 0.3215, 0.1185, 0.3183], ["O", "2i", 0.3732, 0.1029, 0.8625], ["O", "2i", 0.4425, 0.7256, 0.4607], ["O", "2i", 0.4465, 0.7171, 0.9284]], "relaxed_in": "r²SCAN", "starting_structure": "a guess, made by putting other elements into another crystal's structure, and relaxing or resizing it with learned potentials"}, "values": {"host_band_gap_eV": 8.12, "stable_charges": [1, -1], "transition_levels": [{"charges": "+1/-1", "above_valence_band_eV": 6.66, "below_conduction_band_eV": 1.46}]}, "ground_state": {"method": "r²SCAN", "program": "our DFT code", "energy_above_hull_meV_per_atom": 0, "magnetic_order": "none"}, "notes_on_the_results": {"notes": ["Charges from +1 to −1 were calculated, in a supercell of 96 atoms whose images lie 9.8 Å apart. There, at one mean-value k-point, away from Γ, VASP relaxed 13 defect structures with PBEsol, and then, with r²SCAN, the best at each charge that the defect held. A relaxation stops, often at its first step in the second functional, once it is predicted to gain under 4 meV more in the first or 8 meV in the second, and that gain is counted. One that runs out of steps may have up to 50 meV left. The size correction (after Kumagai and Oba) uses a static permittivity of 8.0 to 9.1 by axis. Of three sites it is on the one that is lowest at a charge of +1, by 0.06 and 0.11 eV in PBEsol. Its other charges were started only there, and on another site its levels may differ. Of the four sites that Al has, only three were calculated.", "As the Fermi level rises through the gap, the defect's charge goes from +1 to −1. (+1/−1) lies 6.66 eV above the valence-band top and 1.46 eV below the conduction-band bottom. It takes more than one electron at once (negative U), and there the charge 0 lies 0.40 eV higher.", "Counting from the valence-band top, the study from r²SCAN's energies, in HSE06's gap of 6.0 eV, has (+1/0) at 4.79 eV; (0/−1) unsettled at 5.46 eV. That puts (+1/0) 1.25 eV below HSE06's conduction-band bottom. That study's energy at a charge of 0 isn't plain r²SCAN's, whose self-interaction tends to spread a carrier. The trapped electron's energy is taken from its orbital, as calculated in the same structure without that carrier. Not all of that study's levels are settled.", "At a charge of +1, it has 6 O at 1.85 to 1.95 Å, where Al had 6 O at 1.85 to 1.97 Å. At a charge of −1, it has 6 O at 2.10 to 2.24 Å, where Al had 6 O at 1.85 to 1.97 Å.", "With self-interaction taken out, the study in r²SCAN traps an electron 1.25 eV from the conduction-band bottom, at a charge of 0. Methods can differ by half an eV or more on such a carrier, even on one structure."], "on_the_method": {"known_error": "This sort of defect wasn't checked systematically, but donors' levels deeper than 0.1 eV were 0.4 eV from measured ones on average, and anion vacancies' 0.2 eV."}}, "run_times": {"this_property": ["Our DFT code, r²SCAN DFPT permittivity and Born charges with their ground state (32 atoms, 36 k-points, further k-points of its own for the field's response): 37 s on 16 vCPUs (AMD EPYC).", "Our DFT code, RPA@r²SCAN dielectric matrix at one q-point with its ground state (32 atoms, 2 k-points, 1,292 empty bands, 150 eV screening cutoff): 30 s on 16 vCPUs (Intel Xeon).", "Our DFT code, DD-RSH-CAM single point (32 atoms, 18 k-points): 1.8 min on 16 vCPUs (Intel Xeon).", "Our DFT code, DD-RSH-CAM's screened stand-in single point with band energies (32 atoms, 18 k-points, bands at 1 k-point): 3.3 min on 16 vCPUs (Intel Xeon).", "Our DFT code, r²SCAN single point (32 atoms, 36 k-points): 13 s on 16 vCPUs (Intel Xeon).", "Our DFT code, HSE06 single point with band energies (32 atoms, 18 k-points, bands at 1 k-point): 76 s on 16 vCPUs (Intel Xeon).", "Our DFT code, r²SCAN single point with band energies (32 atoms, 60 k-points, bands at 4 k-points): 10 s on 16 vCPUs (Intel Xeon).", "Our DFT code, r²SCAN DFPT Γ-point phonons, permittivity and Born charges with their ground state (32 atoms, 36 k-points, further k-points of its own for the field's response): 1.8 min on 16 vCPUs (AMD EPYC).", "pydefect, finite-size charge corrections, 21 runs: 2 to 3 s each on 4 vCPUs, summing to 47 s.", "Its runs, timed or not, include those on the perfect crystal, and the semilocal search for the defect's structures."]}}